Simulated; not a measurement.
{"formula": "Na2CoMn2S6", "space_group": "C2/m", "property": "relaxed structure and formation energy", "method": {"name": "r²SCAN", "program": "dft", "known_error": "On magnetic metals in our tests, it missed measured formation enthalpies by 0.08 eV per atom and volumes by 2% on average. Its competing phases and elements may have used any of our builds. Put on one zero, their energies agreed within 0.13 meV per atom in nine of ten, but about one magnetic run in fifty ended in another state."}, "notes": ["A learned potential took the relaxation's first steps, and DFT finished it. No distortion of lower symmetry was looked for, except any that an order of spins or orbitals brings, so the crystal may be unstable against one.", "The hull is built from a list of measured and predicted phases of these elements, in the same method. Most of those were relaxed by a learned potential and then loosely by DFT, which in a few left the potential's cell as it was.", "In our tests the cohesive energies of 22 transition metals missed by 0.4 eV per atom on average, and a compound carries its elements' errors in proportion.", "The states at the Fermi level are averaged over about 0.1 eV.", "A label such as S1 counts that element's sites, in the structure's order.", "Our list of phases has no other structure of this formula, so none was compared.", "Without a U, r²SCAN can turn an insulating sulfide or selenide with moments into a metal, as r²SCAN did GaV₄S₈ in our tests, though most such metals had no gap in HSE06 either.", "r²SCAN can give a metal moments that are too large, or that the real one lacks, and can choose the wrong order."], "values": {"formation_energy_eV_per_atom": -0.921, "energy_above_hull_meV_per_atom": 38, "cohesive_energy_eV_per_atom": 3.74, "band_gap_eV": 0.0, "states_at_fermi_level_per_eV_per_atom": 0.3, "unenhanced_sommerfeld_coefficient_mJ_per_K2_per_mol_of_atoms": 0.7, "density_g_per_cm3": 3.3, "volume_Å3_per_atom": 18.62, "magnetic_order": "ferromagnetic", "kind_of_order_is_decided_in_this_method": true, "net_moment_μB_per_formula_unit": 7.0, "dimensions_of_bonding": 3, "is_polar": false, "nearest_neighbours_Å": {"Co–S": 2.29, "Mn–S": 2.37, "Na–S": 2.84}, "neighbours": {"Na": "6 S (2 at 2.84, 2 at 2.85 and 2 at 2.86 Å)", "Co": "6 S at 2.29 Å [CoS₆ octahedron]", "Mn": "6 S (2 at 2.37, 2 at 2.39 and 2 at 2.44 Å) [MnS₆ octahedron, angles 82 to 95°]", "S1": "1 Co at 2.29 Å, 2 Mn at 2.39 Å and 2 Na at 2.84 Å", "S2": "1 Co at 2.29 Å, 2 Mn at 2.37 and 2.44 Å and 2 Na at 2.85 and 2.86 Å"}, "shortest_distances_of_other_pairs_Å": {"Co–Mn": 3.41, "Na–Na": 3.41, "Mn–Mn": 3.44, "Na–Mn": 3.85, "Na–Co": 3.9}, "lowest_mixture_of_other_formulas": [{"formula": "NaMnS2", "space_group": "Pmn2_1", "share_of_atoms": 0.727, "formation_energy_eV_per_atom": -1.146, "structure_is_by_analogy": true}, {"formula": "CoS2", "space_group": "Pa-3", "share_of_atoms": 0.273, "formation_energy_eV_per_atom": -0.46, "structure_is_from": "the Materials Project"}], "energy_above_that_mixture_meV_per_atom": 38}, "structure": {"cell": {"a": 6.007, "b": 10.26, "c": 6.978, "beta": 107.71}, "sites": [["Na", "4g", 0, 0.1709, 0], ["Co", "2c", 0, 0, 0.5], ["Mn", "4h", 0, 0.3321, 0.5], ["S", "4i", 0.2523, 0, 0.3111], ["S", "8j", 0.2233, 0.1605, 0.6935]], "relaxed_in": "r²SCAN", "before_relaxation": {"source": "a calculated one from the Alexandria database", "space_group": "C2/m", "cell": {"a": 5.919, "b": 10.249, "c": 6.95, "beta": 106.85}, "sites": [["Na", "4g", 0, 0.1677, 0], ["Co", "2c", 0, 0, 0.5], ["Mn", "4h", 0, 0.3325, 0.5], ["S", "4i", 0.2626, 0, 0.3132], ["S", "8j", 0.2271, 0.1634, 0.686]]}}, "notes_on_the_results": {"notes": ["Through its 6 S, Na shares edges with 3 Na, 2 Co and 4 Mn, and corners with 2 Co and 4 Mn. Through its 6 S, Co shares edges with 4 Na and 6 Mn, and corners with 4 Na. Through its 6 S, Mn shares edges with 4 Na, 3 Co and 3 Mn, and corners with 4 Na.", "The formation energy is relative to bcc Na, ferromagnetic fcc Co (lower in r²SCAN than its usual form), antiferromagnetic δ-Mn (lower in r²SCAN than its usual form) and orthorhombic S₈.", "Its Fermi level lies about 0.4 eV above a gap of about 0.3 eV, with 1 electron between them for every 11 atoms."]}, "run_times": {"relaxation_and_ground_state": ["The learned potential PET-OMat, first guess at the structure, which DFT may not use (11 atoms): 10 s on 4 vCPUs (Intel Xeon).", "r²SCAN single point (11 atoms, 48 k-points, spin-polarised): 10 s on 4 vCPUs (Intel Xeon).", "r²SCAN single point, 30 runs (spin-polarised): from 8 s (11 atoms, 180 k-points, light settings) to 53 s (22 atoms, 240 k-points) on 16 vCPUs, summing to 12 min.", "r²SCAN relaxation, 5 runs (spin-polarised): from 22 s (11 atoms, 192 k-points, 6 steps) to 67 s (44 atoms, 48 k-points, 5 steps) on 16 vCPUs (Intel Xeon), summing to 4.1 min.", "r²SCAN single point with band energies, 2 runs (11 atoms, 480 k-points, spin-polarised): 14 s (bands at 20 k-points) and 47 s (bands at 336 k-points) on 16 vCPUs.", "Together these used 4.5 vCPU-hours."]}}